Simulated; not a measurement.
{"step": "SiH2F2* → SiH2F* + F*", "face": "tetragonal WSi₂(112)", "about": "Part of a network of reactions for the thermal atomic layer deposition of WSi2 on itself. The slab was cut from the crystal at rev-vdW-DF2's lattice (a = 3.226, c = 7.858 Å), and is 8.4 Å thick, with its lowest 57% of atoms held and Si outermost. In rev-vdW-DF2 it had the lowest surface energy of 19 endings of 9 low-index faces that aren't polar, each in its smallest cell, at chemical potentials midway between those of the film's equilibria with its two neighbouring solids. In rev-vdW-DF2's tests of this slab with Cl, CO and an adatom, a finer k-mesh than the energies' moved an energy of adsorption by up to 0.005 eV (0.3%), a wider cell (where the site was the same) by 0.04 eV (2.4%), and more held layers by 0.09 eV (5.5%), where the percentages are of those energies' mean size. Its outer atoms shift off their symmetric places, in patterns that lie within 0.02 eV a cell of one another. The film is taken to be this form of the crystal, though it may grow in another, or be amorphous.", "method": "Plane-wave PAW DFT in our DFT code. rev-vdW-DF2 made the structures and vibrations, from starts that learned potentials proposed, and r²SCAN+rVV10, optB88-vdW and RPBE are single points on those structures. optB88-vdW is close kin to rev-vdW-DF2, so their agreement shows little, and RPBE has no dispersion, so it binds large fragments too weakly. A star marks what is adsorbed. Each fragment is alone in its cell on a clean face, where a film that grows is crowded and rough. Energies are electronic, with no zero-point energy unless they say so. The slab is W24Si60, with its lowest 48 atoms held, in a cell of 1.24 nm² by 27.5 Å, with a dipole correction. Its k-mesh is 2×2 shifted for structures and 3×3 for energies, which are extrapolated from a Gaussian smearing of 0.2 eV. Each energy had a search for lower electronic states. rev-vdW-DF2's also tested for a magnet, and the other methods have spin only where it found one. Wavenumbers are with the slab held still, so by the reduced mass the stretch of a bond to one of its atoms is too low, by up to about half where that atom is much the lighter. Reactants and products are each at their lowest found, and apart, from runs that aren't among those timed here. For a metal complex that any cycle doses, a whole silane, H2, O2, O3 and N2O, that is only among the forms in which it lands from the gas. Free molecules and solids were relaxed in rev-vdW-DF2 too, in cells and meshes of their own, and each method has one cutoff for them and the slab. Atoms count as bonded within 1.22 times the sum of their covalent radii plus 0.1 Å, and hollows of different stacking aren't told apart.", "search": "The learned potential PET-MAD began 18 scans and 40 guesses with the bonds half made, and refined the lowest, which it also tried at 24 other places. Another learned potential climbed from 32 copies of the lowest tops. DFT tried 4 of the lowest paths, and a lower one may exist. Moves between sites and conformers are taken to be faster than the step. One calculator jumped between all these structures, which is the likely cause of any warning on its trajectory's energy.", "known_errors": ["Against 15 barriers of small molecules on Ru, Rh, Ir and NiAl, derived from measurements (three are those of functionals that match molecular beams, one of them RPBE), the mean absolute error was 0.41 eV (46% of the mean size) in rev-vdW-DF2, 0.50 (55%) in r²SCAN+rVV10, 0.35 (39%) in optB88-vdW and 0.16 (18%) in RPBE. On average rev-vdW-DF2 put the 7 from the gas 0.56 eV (77%) too low, the 5 splittings on the surface 0.29 eV (31%) too low and the 3 recombinations 0.28 eV (22%) too high. In rev-vdW-DF2, 29 differences between them of over 0.2 eV (0.87 on average) were 58% off, and 86% had the right sign. So rev-vdW-DF2 missed our pass mark (0.2 eV and 25%, with differences under 50% off and 85% right in sign). RPBE met it. Trends between faces are barely tested. No measured case had a halogen, a precursor or a large ligand, or was on Mo or a silicide.", "A random 162 steps were searched again on PET-MAD alone, about three times as hard and from another seed. In rev-vdW-DF2 its top was over 0.1 eV lower (about 14% of a typical barrier) in 24, and that much higher in 11. Only 10 of the lower ones were converged saddles that lead to the products, and those were at most 0.5 eV lower.", "As a test of the program alone, VASP made r²SCAN+rVV10 single points on the same structures for 1099 steps of smaller fragments without spin. Its barriers differed from our DFT code's by a mean 0.004 eV (0.6% of their mean size), and by at most 0.03."], "outcome": "The top is a saddle that was converged on DFT's forces, with a negative curvature along its mode. DFT relaxations from its two sides gave the structures before and after it. Those could stop at 0.05 eV/Å, so either may be a shelf and no true minimum.", "top_above_the_reactants_eV": {"rev-vdW-DF2": 0.54, "r²SCAN+rVV10": 0.57, "optB88-vdW": 0.62, "RPBE": 0.77, "range": "0.23 eV, 37% of their mean size (0.08 eV without RPBE)"}, "top_above_the_free_molecule_eV": {"rev-vdW-DF2": 0.29, "r²SCAN+rVV10": 0.3, "optB88-vdW": 0.32, "RPBE": 0.86, "range": "0.57 eV, 129% of their mean size (0.03 eV without RPBE)", "signs": "agree"}, "reaction_energy_eV": {"rev-vdW-DF2": -0.97, "r²SCAN+rVV10": -1.12, "optB88-vdW": -0.95, "RPBE": -0.97, "range": "0.17 eV, 17% of their mean size (0.17 eV without RPBE)", "signs": "agree"}, "rates": {"about": "By transition-state theory, at kT/h over the highest in free energy of the top and the two sides, with no tunnelling, diffusion or count of equivalent paths. Where two fragments meet, a constant is per site, and is to be multiplied by both coverages. The adsorbate's atoms vibrate harmonically on a rigid slab, with imaginary modes and those under 50 cm⁻¹ raised to that, which understates the entropy of what is loosely bound.", "°C": [200, 300, 400], "forward": {"rev-vdW-DF2_zero_point_change_to_the_top_eV": -0.04, "rev-vdW-DF2_prefactor_over_the_top_at_300_°C_per_s": "9.0e+10", "log10_rate_constant_per_s": {"rev-vdW-DF2": [5.6, 6.5, 7.2], "r²SCAN+rVV10": [5.3, 6.3, 7.0], "optB88-vdW": [4.7, 5.8, 6.6], "RPBE": [3.2, 4.5, 5.5], "range": [2.4, 2.0, 1.7], "range_without_RPBE": [0.9, 0.7, 0.6]}}, "backward": {"rev-vdW-DF2_zero_point_change_to_the_top_eV": -0.01, "rev-vdW-DF2_prefactor_over_the_top_at_300_°C_per_s": "8.0e+11", "log10_rate_constant_per_s": {"rev-vdW-DF2": [-4.1, -1.3, 0.7], "r²SCAN+rVV10": [-5.9, -2.8, -0.6], "optB88-vdW": [-4.8, -1.9, 0.2], "RPBE": [-6.5, -3.3, -1.1], "range": [2.4, 2.0, 1.8], "range_without_RPBE": [1.8, 1.5, 1.3]}}, "from_the_gas": {"about": "Of an ideal gas that is trapped at every collision, and then either leaves or takes this step, on 15 sites a nm².", "collisions_per_site_and_s_at_10_Pa": [9800.0, 8900.0, 8200.0], "log10_chance_per_collision": {"rev-vdW-DF2": [-7.3, -6.6, -6.1], "r²SCAN+rVV10": [-7.3, -6.7, -6.2], "optB88-vdW": [-7.6, -6.9, -6.3], "RPBE": [-13.4, -11.6, -10.4], "range": [6.1, 5.0, 4.3], "range_without_RPBE": [0.3, 0.3, 0.2]}}}, "in_rev-vdW-DF2": {"apart": {"SiH2F2*": "no bond to the slab", "F*": "F to 1 Si", "SiH2F*": "Si to 1 Si"}, "along_the_path": {"before": {"eV_against_the_top_on_the_structures_mesh": -0.56, "parting_F1–Si2_Å": 1.6, "bonded": "no bond to the slab"}, "top": {"eV_against_the_top_on_the_structures_mesh": 0.0, "parting_F1–Si2_Å": 1.83, "bonded": "F to 1 Si; Si to 2 Si"}, "after": {"eV_against_the_top_on_the_structures_mesh": -1.45, "parting_F1–Si2_Å": 4.54, "bonded": "F to 1 Si; Si to 1 Si"}}, "at_the_top": {"bonds_to_the_slab_Å": {"F1–Si(s)": [1.92], "Si2–Si(s)": [2.83, 2.93]}, "own_bonds_Å": {"F1–Si2": 1.83, "Si2–H3": 1.5, "Si2–H4": 1.49, "Si2–F5": 1.61}, "bader_charge_e": -0.38, "bader_charges_e": {"F1": -0.9, "Si2": 2.62, "H3": -0.62, "H4": -0.63, "F5": -0.85}, "work_function_eV": {"clean": 4.63, "with_it": 4.97}, "largest_move_of_a_slab_atom_Å": 0.17, "wavenumbers_cm-1": "147i 59 82 140 151 225 266 396 690 763 777 823 839 1986 2111", "structure_Å": "F1 0.00 0.00 1.82; Si2 -1.16 1.40 2.04; H3 -0.24 2.37 1.37; H4 -2.37 0.52 2.07; F5 -0.95 1.74 3.60; Si(s) 0.42 -0.34 -0.02; Si(s) -2.17 0.46 -0.54; Si(s) -2.72 2.84 0.17"}}, "notes": ["SiH2F2* is taken as it lands from the gas, with no full bond from its Si to the slab. A form with one may be much lower, and may be the one in which it lands on another face."], "run_times": ["a search for a fragment's poses with the learned potential PET-MAD (89 atoms): 742 s on 16 vCPUs (AMD EPYC).", "a search for a step's saddles with the learned potential PET-MAD (89 atoms): 2,056 s on 16 vCPUs (AMD EPYC).", "rev-vdW-DF2 search for a saddle and its ends in our DFT code, with the learned potential PET-MAD choosing the steps, 2 runs (89 atoms): 602 to 1,063 s each on 16 vCPUs (AMD EPYC).", "rev-vdW-DF2 relaxation of a slab in our DFT code (84 atoms): 26 s on 16 vCPUs (AMD EPYC).", "rev-vdW-DF2 single point on a slab in our DFT code, with a search for lower electronic states, 3 runs (84 to 89 atoms): 15 to 336 s each on 16 vCPUs (AMD EPYC).", "r²SCAN+rVV10 single point on a slab in our DFT code, with a search for lower electronic states, 2 runs (84 to 89 atoms): 90 to 167 s each on 16 vCPUs (AMD EPYC).", "optB88-vdW single point on a slab in our DFT code, with a search for lower electronic states, 2 runs (84 to 89 atoms): 30 to 61 s each on 16 vCPUs (AMD EPYC).", "RPBE single point on a slab in our DFT code, with a search for lower electronic states, 2 runs (84 to 89 atoms): 39 to 94 s each on 16 vCPUs (Intel Xeon).", "searches for saddles and their ends with a learned potential, and not DFT (89 atoms): 11 s on one shared H100.", "rev-vdW-DF2 force constants of an adsorbate by finite differences in our DFT code (89 atoms): 635 s on 16 vCPUs (AMD EPYC)."]}